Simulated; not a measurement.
{"formula": "Nb3Ge", "space_group": "Pm-3n", "property": "sound speeds, the Debye temperature, and rough estimates of the thermal conductivity", "method": {"name": "Christoffel's equation for sound, starting from the crystal as relaxed in rev-vdW-DF2", "program": "VASP 6.6.1", "run_in": "rev-vdW-DF2", "by_quantity": ["Debye temperature, longitudinal speed of sound, transverse speed of sound: rev-vdW-DF2, from the elastic constants"], "in_general": "The elastic constants, from strained cells in the ground state's own method, give the speeds and the Debye temperature. Cahill's model gives the conductivity of a glass, and Slack's formula a rough one for the crystal, with no scattering calculated and the anharmonicity guessed from Poisson's ratio. In our test on 51 measured crystals, with r²SCAN's elastic constants, Slack's was typically off by a factor of 2.6, either way. The ground state's own program gives the stresses. Our own scripts fit the elastic constants to them, and apply the published formulas."}, "values": {"longitudinal_sound_speed_of_a_polycrystal_in_km/s": 5.52, "shear_sound_speed_of_a_polycrystal_in_km/s": 2.66, "Debye_mean_of_the_sound_speeds_in_km/s": 2.99, "highest_sound_speed_in_any_direction_in_km/s": 5.58, "lowest_sound_speed_in_any_direction_in_km/s": 2.61, "acoustic_impedance_of_a_polycrystal_in_MRayl": 47.6, "Debye_temperature_from_the_elastic_constants_in_K": 347, "least_lattice_thermal_conductivity_at_300_K_by_Cahill's_model_in_W/(m_K)": 0.82, "lattice_thermal_conductivity_at_300_K_by_Slack's_formula_in_W/(m_K)": null}, "structure": {"cell": {"a": 5.134}, "sites": [["Nb", "6c", 0.25, 0, 0.5], ["Ge", "2a", 0, 0, 0]], "relaxed_in": "rev-vdW-DF2", "starting_structure": "a calculated one from the Materials Project"}, "notes_on_the_results": {"notes": ["Sound, from the elastic constants by VASP's rev-vdW-DF2: in a polycrystal 5.52 km/s lengthwise and 2.66 in shear, from a bulk modulus of 182 GPa, a shear modulus of 61.1 GPa and a density of 8.62 g/cm³. Its acoustic impedance is 47.6 MRayl.", "The three waves' speeds in km/s are 5.58, 2.61 and 2.61 along a. Over all directions they range from 2.61 to 5.58.", "Debye temperature: 347 K, from a mean speed of 2.99 km/s, which is over the single crystal's directions and weights the slowest waves most.", "Cahill's model gives 0.82 W/(m K) at 300 K for the conductivity that its lattice would have as a glass, which is roughly the least that it could have.", "In rev-vdW-DF2 it is a metal, whose electrons carry and scatter heat, so Slack's estimate is left out."]}, "run_times": {"this_calculation": ["The learned potential PET-OMat, finite-difference Hessian to precondition DFT's relaxation, 2 runs (8 atoms): 8 s each on 4 vCPUs (AMD EPYC).", "VASP, rev-vdW-DF2 relaxation in a fixed cell for the elastic constants, 2 runs (8 atoms, 13×13×13 k-mesh): 49 min (6 steps) and 60 min (8 steps) on 16 vCPUs (AMD EPYC).", "Together these used 29 vCPU-hours."]}}